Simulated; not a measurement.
{"formula": "Ga4TeSe3", "space_group": "P6_3mc", "property": "lattice thermal conductivity", "of": {"temperature_K": 300}, "method": {"name": "the phonons' Boltzmann equation with three-phonon, four-phonon and isotope scattering, and wave-like tunnelling between branches, on forces from r²SCAN+rVV10", "program": "The DFT code, phono3py 4.13 and FourPhonon 1.3, with our own scripts for the force constants", "known_error": "In our test of r²SCAN+rVV10 near 300 K on 14 crystals of layers or chains, and none of molecules, it was typically a factor of 1.4 from the measured value, and mostly too high."}, "notes": ["Te and Se are ordered here on sites with like surroundings, over which a real sample may mix them at random. The conductivity is the ordered model's. Scattering by disorder is left out, so the disordered alloy's may be several times lower, above all where it mixes unlike masses.", "The conductivity is a mean over directions, for the perfect lattice as it is at 0 K, whether or not that survives to this temperature.", "The force constants were fitted to the forces in 84 randomly displaced supercells, with Born charges found by perturbation theory with r²SCAN.", "Across weak bonds the value is the least sure: in three layered crystals, other random supercells moved it by 11 to 24%, and the ratio of the best direction to the worst by up to 37%.", "The strongest bonds set the cubic forces' share, which says little of a loosely held atom.", "The carriers' medians are weighted by the heat that each mode carries, and that of the free path needn't be the product of the other two. These medians follow whichever modes still carry the heat, so more scattering can raise them.", "The carriers' speed along a direction is only its part that way, and the figures that name no direction are of the mean.", "Branches are counted from the lowest at each wavevector.", "The phonons' mesh has 507 wavevectors, and a listed mode's share of the heat is that of all its equivalent wavevectors together. The modes nearest Γ also stand for the longer waves that the mesh misses, so their shares, and those of the lowest frequencies, depend on the mesh.", "The grains' walls are taken to scatter every phonon. The values by axis within one grain include tunnelling.", "An element's sites are numbered in the order in which the structure lists them.", "Wavevectors q are in the reciprocal axes of the conventional cell.", "The values leave out spin–orbit coupling.", "The remaining notes are on the crystal's structure and ground state.", "Without spin–orbit coupling, a narrow gap in r²SCAN+rVV10 of a compound of Sb, Te, Hg or Tl can be too wide as well as too narrow.", "With spin–orbit coupling a gap in r²SCAN+rVV10 is usually too narrow, so it needn't be nearer the real one than the gap without."], "caution": "Some of these results are doubtful; see the notes after them.", "structure": {"cell": {"a": 3.839, "c": 32.535}, "sites": [["Ga", "2a", 0, 0, 0], ["Ga", "2a", 0, 0, 0.0748], ["Ga", "2b", "1/3", "2/3", 0.2433], ["Ga", "2b", "1/3", "2/3", 0.3178], ["Te", "2a", 0, 0, 0.3596], ["Se", "2a", 0, 0, 0.2088], ["Se", "2b", "1/3", "2/3", 0.4655], ["Se", "2b", "1/3", "2/3", 0.6091]], "relaxed_in": "r²SCAN+rVV10", "starting_structure": "a calculated one, made by putting other elements into a structure from the Materials Project or the Crystallography Open Database and relaxing it with the learned potential PET-OMat"}, "values": {"conductivity_W_per_m_K": 12, "conductivity_by_axis_W_per_m_K": {"a": 18, "b": 18, "c": 0.82}, "isotopically_pure_conductivity_W_per_m_K": 13, "conductivity_in_100_nm_grains_W_per_m_K": 6.1, "conductivity_by_axis_within_one_100_nm_grain_W_per_m_K": {"a": 9.0, "b": 9.0, "c": 0.34}, "frequency_below_which_heat_is_carried_in_100_nm_grains_cm-1": {"50%": 61, "90%": 100}, "percent_of_heat_by_the_lowest_three_branches_in_100_nm_grains": 15, "lattice_thermal_diffusivity_mm2_per_s": 8.1, "isochoric_heat_capacity_MJ_per_m3_K": 1.51, "heat_carriers": {"median_free_path_nm": 110, "median_speed_km_per_s": 2.0, "median_lifetime_ps": 40, "percent_of_heat_capacity_that_carries_half_the_heat": 2.5}, "heat_carriers_along_the_best_direction": {"median_speed_km_per_s": 1.6, "median_lifetime_ps": 40, "percent_of_heat_capacity_that_carries_half_the_heat": 1.6}, "heat_carriers_along_the_worst_direction": {"median_speed_km_per_s": 1.3, "median_lifetime_ps": 82, "percent_of_heat_capacity_that_carries_half_the_heat": 0.09}, "frequency_below_which_heat_is_carried_cm-1": {"50%": 52, "90%": 89}, "percent_of_heat_by_frequency_cm-1": {"0 to 20": 7, "20 to 40": 33, "40 to 60": 25, "60 to 80": 17, "80 to 100": 12, "100 to 120": 3, "over 120": 2}, "percent_of_heat_by_branch": {"1": 7, "2": 7, "3": 7, "4": 5, "5": 7, "6": 6, "7 to 48": 62}, "modes_that_carry_the_most_heat": [{"branch": 9, "at": "q = (1/13, 0, 1/3)", "equivalent_wavevectors": 12, "frequency_cm-1": 33, "speed_km_per_s": 3.9, "lifetime_ps": 80, "percent_of_heat": 4.8}, {"branch": 8, "at": "q = (1/13, 0, 0)", "equivalent_wavevectors": 6, "frequency_cm-1": 32, "speed_km_per_s": 4.0, "lifetime_ps": 99, "percent_of_heat": 3.6}, {"branch": 3, "at": "q = (1/13, 0, 1/3)", "equivalent_wavevectors": 12, "frequency_cm-1": 20, "speed_km_per_s": 2.4, "lifetime_ps": 160, "percent_of_heat": 3.5}, {"branch": 2, "at": "q = (1/13, 0, 0)", "equivalent_wavevectors": 6, "frequency_cm-1": 20, "speed_km_per_s": 2.4, "lifetime_ps": 220, "percent_of_heat": 2.8}, {"branch": 10, "at": "q = (1/13, 0, 1/3)", "equivalent_wavevectors": 12, "frequency_cm-1": 34, "speed_km_per_s": 3.8, "lifetime_ps": 63, "percent_of_heat": 2.1}, {"branch": 9, "at": "q = (1/13, 1/13, 1/3)", "equivalent_wavevectors": 12, "frequency_cm-1": 52, "speed_km_per_s": 3.1, "lifetime_ps": 58, "percent_of_heat": 1.6}, {"branch": 5, "at": "q = (2/13, 1/13, 1/3)", "equivalent_wavevectors": 24, "frequency_cm-1": 48, "speed_km_per_s": 2.0, "lifetime_ps": 71, "percent_of_heat": 1.4}, {"branch": 1, "at": "q = (1/13, 0, 0)", "equivalent_wavevectors": 6, "frequency_cm-1": 11, "speed_km_per_s": 1.8, "lifetime_ps": 120, "percent_of_heat": 1.3}], "heat_capacity_weighted_anharmonic_linewidth_percent_of_frequency": 0.77, "cubic_forces_at_classical_thermal_displacements_percent_of_harmonic": 17, "four_phonon_percent_of_heat_carrying_phonons_scattering": 9, "tunnelling_percent_of_conductivity": 0}, "ground_state": {"method": "r²SCAN+rVV10", "program": "dft", "energy_above_hull_meV_per_atom": 25, "magnetic_order": "none"}, "notes_on_the_results": {"notes": ["The conductivity would be 12% higher without four-phonon scattering, and 12% lower in the relaxation-time approximation.", "Our own correction for the longest sound waves, which phono3py's mesh samples poorly, gives 9% of the conductivity.", "By the fitted force constants, the lowest optical mode at Γ is 12 cm⁻¹, moving the atoms mostly perpendicular to c, with 41% of its kinetic energy on Ga (18% on Ga3 and 18% on Ga4), 32% on Te and 27% on Se (20% on Se1); and the lowest mode of the waves that double the cell, at A, is 7 cm⁻¹, moving the atoms mostly perpendicular to c, with 43% of its kinetic energy on Ga (11% on Ga3 and 11% on Ga4), 36% on Se (13% on Se1 and 12% on Se3) and 20% on Te. Under 40 cm⁻¹ the fit can be off by tens of cm⁻¹, and can hide a weak instability. A mode can be low because its atoms are heavy, so these shares needn't show which atom is held most loosely.", "In its harmonic spectrum, by frozen waves, a mode at Γ or on the zone's boundary is too soft, beside the calculation's noise, to be sure of its frequency or that it's real."]}, "run_times": {"this_property": ["Drawing of randomly displaced supercells: 2 s on 4 vCPUs (Intel Xeon).", "r²SCAN+rVV10 single point, 59 runs: from 32 s (48 atoms, 9 k-points) to 3.8 min (80 atoms, 5 k-points) on 4 vCPUs, summing to 95 min.", "r²SCAN+rVV10 single point, 25 runs: from 14 s (48 atoms, 9 k-points) to 70 s (80 atoms, 12 k-points) on 16 vCPUs, summing to 14 min.", "r²SCAN+rVV10 single point, 4 runs: from 3 s (80 atoms, 5 k-points) to 4 s (80 atoms, 6 k-points) on one H100 GPU, summing to 15 s.", "r²SCAN DFPT permittivity and Born charges with their ground state (16 atoms, 64 k-points, 200-point k-mesh for the density and further k-points of its own for the field's response): 7.8 min on 4 vCPUs (Intel Xeon 6975P-C).", "phono3py and FourPhonon, phonon Boltzmann transport with three-phonon scattering and randomly sampled four-phonon processes, after a fit of force constants to given forces (16 atoms, 507 three-phonon q-points): 5.6 min on 16 vCPUs (AMD EPYC).", "Together these used 12 vCPU-hours and 15 s of an H100."]}}